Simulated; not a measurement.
{"formula": "Ru4Al3Ge", "space_group": "Pmmm", "property": "Bader charges", "method": {"name": "r²SCAN, with Bader's analysis of the density", "program": "our DFT code", "known_error": "In our tests on over 100 crystals, our DFT code's and VASP's mean charges of an element differed by 0.01 e in the median, and by about 0.3 e at most, in perchlorates, where our DFT code's match a calculation with all the electrons."}, "notes": ["Sites are numbered by element in the order of the structure's list, and are given only where an element's atoms differ by 0.05 e or more.", "A Bader charge is not an oxidation state: in a salt it's usually smaller, and in an alloy it also counts how the atoms share the space.", "Our own script averages the atoms' charges, and gives any maximum of the density on a bond between two like atoms of a non-metal or metalloid to those atoms.", "Electrons between the atoms, as in an electride, count as an atom's unless the density has a maximum there."], "values": {"mean_charges_e": {"Ru": -1.64, "Al": 2.08, "Ge": 0.31}, "charges_of_unlike_sites_e": {"Ru1": -2.25, "Ru2": -1.1, "Ru3": -1.61}, "mean_basin_volumes_Å3": {"Ru": 19.9, "Al": 4.9, "Ge": 12.0}}, "structure": {"cell": {"a": 2.987, "b": 4.218, "c": 8.432}, "sites": [["Ru", "1a", 0, 0, 0], ["Ru", "1c", 0, 0, 0.5], ["Ru", "2r", 0, 0.5, 0.2563], ["Al", "1f", 0.5, 0.5, 0], ["Al", "2s", 0.5, 0, 0.2441], ["Ge", "1h", 0.5, 0.5, 0.5]], "relaxed_in": "r²SCAN", "starting_structure": "a calculated one from the Alexandria database"}, "ground_state": {"method": "r²SCAN", "program": "our DFT code", "energy_above_hull_meV_per_atom": 1, "magnetic_order": "none"}, "run_times": {"this_property": ["Our DFT code, r²SCAN single point with Bader charges (8 atoms, 840 k-points): 29 s on 4 vCPUs (AMD EPYC)."]}}